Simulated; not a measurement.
{"formula": "FeZrTaO6", "space_group": "P4_2nm", "property": "altermagnetism and spin splitting", "method": {"name": "r²SCAN+U (U = 2.5 eV on Fe)", "program": "dft", "known_error": "Its classing of a given order agreed with a second analysis for all 137 antiferromagnets in our tests, so it is as sure as the calculated order and structure."}, "notes": ["These values belong to the calculated collinear order, which may well not be the real one, and another order would have others.", "In the calculated order, spins are opposed in half of the Fe–Fe pairs at 4.75 Å and in half at 5.76 Å. The real crystal's pattern can be another.", "The values leave out spin–orbit coupling.", "The remaining notes are on the crystal's structure and ground state.", "In our tests on oxides, the gap in r²SCAN with a U missed measured ones by 0.5 eV on average, and was about as often too wide as too narrow.", "r²SCAN+U can choose the wrong magnetic order, or give one to a crystal that really has none."], "structure": {"cell": {"a": 4.749, "c": 9.354}, "sites": [["Fe", "2a", 0, 0, 0], ["Zr", "2a", 0, 0, 0.3316], ["Ta", "2a", 0, 0, 0.666], ["O", "4c", 0.1894, 0.1894, 0.8307], ["O", "4c", 0.1964, 0.1964, 0.5092], ["O", "4c", 0.2026, 0.2026, 0.1631]], "relaxed_in": "r²SCAN+U (U = 2.5 eV on Fe)", "starting_structure": "a calculated one from the Alexandria database"}, "values": {"is_altermagnet": false, "largest_spin_moment_within_a_sphere_μB": 4.05, "best_other_order_less_best_altermagnet_meV_per_magnetic_atom": -6.7}, "ground_state": {"method": "r²SCAN+U", "program": "dft", "energy_above_hull_meV_per_atom": 41, "magnetic_order": "antiferromagnetic"}, "notes_on_the_results": {"notes": ["It isn't an altermagnet, since a translation takes one spin's atoms to the other's, which makes the two spins' bands the same at every k-point. Of the orders that were searched, the best altermagnet lies 6.7 meV per Fe higher. That compares the best order of each sort on the structure and k-points of the search's rougher runs, and so leaves out what each gains by relaxing."]}}